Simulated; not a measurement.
{"formula": "Mo2Ni5Pt5", "space_group": "C2/m", "property": "relaxed structure and formation energy", "method": {"name": "r²SCAN", "program": "dft", "known_error": "On magnetic metals in our tests, it missed measured formation enthalpies by 0.08 eV per atom and volumes by 2% on average. Its competing phases and elements may have used any of our builds. Put on one zero, their energies agreed within 0.13 meV per atom in nine of ten, but about one magnetic run in fifty ended in another state."}, "notes": ["A learned potential took the relaxation's first steps, and DFT finished it. No distortion of lower symmetry was looked for, except any that an order of spins or orbitals brings, so the crystal may be unstable against one.", "The values with spin–orbit coupling rest on a further run, with no atom moved and the spins started along c. All the others leave it out.", "The hull is built from a list of measured and predicted phases of these elements, in the same method. Most of those were relaxed by a learned potential and then loosely by DFT, which in a few left the potential's cell as it was.", "In our tests the cohesive energies of 22 transition metals missed by 0.4 eV per atom on average, and a compound carries its elements' errors in proportion.", "The states at the Fermi level are averaged over about 0.1 eV.", "A label such as Ni1 counts that element's sites, in the structure's order.", "The formation energy is relative to bcc Mo, ferromagnetic fcc Ni and fcc Pt.", "Our list of phases has no other structure of this formula, so none was compared."], "caution": "Some of these results are doubtful; see the notes after them.", "structure": {"cell": {"a": 11.204, "b": 3.729, "c": 8.505, "beta": 115.48}, "sites": [["Mo", "4i", 0.0867, 0, 0.7504], ["Ni", "2a", 0, 0, 0], ["Ni", "4i", 0.1664, 0, 0.5048], ["Ni", "4i", 0.2609, 0, 0.2616], ["Pt", "2d", 0, 0.5, 0.5], ["Pt", "4i", 0.3362, 0, 0.0014], ["Pt", "4i", 0.4106, 0, 0.7436]], "relaxed_in": "r²SCAN", "before_relaxation": {"source": "a calculated one from the Alexandria database", "space_group": "C2/m", "cell": {"a": 11.315, "b": 3.774, "c": 8.575, "beta": 115.57}, "sites": [["Mo", "4i", 0.086, 0, 0.7505], ["Ni", "2a", 0, 0, 0], ["Ni", "4i", 0.1661, 0, 0.5047], ["Ni", "4i", 0.2601, 0, 0.2608], ["Pt", "2d", 0, 0.5, 0.5], ["Pt", "4i", 0.3358, 0, 0.0013], ["Pt", "4i", 0.4112, 0, 0.7439]]}}, "values": {"formation_energy_eV_per_atom": -0.149, "energy_above_hull_meV_per_atom": 75, "cohesive_energy_eV_per_atom": 5.39, "band_gap_eV": 0.0, "states_at_fermi_level_per_eV_per_atom": 0.85, "unenhanced_sommerfeld_coefficient_mJ_per_K2_per_mol_of_atoms": 2.0, "density_g_per_cm3": 15.13, "volume_Å3_per_atom": 13.36, "magnetic_order": "antiferromagnetic", "kind_of_order_is_decided_in_this_method": false, "net_moment_μB_per_formula_unit": 0.0, "formation_energy_with_spin_orbit_eV_per_atom": -0.147, "band_gap_with_spin_orbit_eV": 0.0, "states_at_fermi_level_with_spin_orbit_per_eV_per_atom": 0.82, "dimensions_of_bonding": 3, "is_polar": false, "nearest_neighbours_Å": {"Mo–Ni": 2.56, "Ni–Pt": 2.57, "Ni–Ni": 2.59}, "neighbours": {"Mo": "5 Ni at 2.56 to 2.73 Å and 7 Pt at 2.67 to 2.70 Å [cuboctahedron]", "Ni1": "8 Pt (4 at 2.62 and 4 at 2.71 Å), 2 Mo at 2.69 Å and 2 Ni at 2.81 Å [cuboctahedron]", "Ni2": "5 Ni (2 at 2.59, 2 at 2.67 and 1 at 2.70 Å), 2 Mo at 2.60 and 2.73 Å and 5 Pt (1 at 2.61, 2 at 2.62 and 2 at 2.67 Å) [cuboctahedron]", "Ni3": "2 Mo at 2.56 Å, 6 Pt at 2.57 to 2.75 Å and 4 Ni (2 at 2.59, 1 at 2.70 and 1 at 2.81 Å) [cuboctahedron]", "Pt1": "6 Ni (2 at 2.57 and 4 at 2.62 Å), 2 Pt at 2.66 Å and 4 Mo at 2.68 Å [cuboctahedron]", "Pt2": "5 Ni (2 at 2.62, 1 at 2.69 and 2 at 2.75 Å), 4 Pt (1 at 2.66, 2 at 2.68 and 1 at 2.73 Å) and 3 Mo (2 at 2.67 and 1 at 2.69 Å) [cuboctahedron]", "Pt3": "7 Ni at 2.61 to 2.71 Å, 3 Pt (2 at 2.66 and 1 at 2.73 Å) and 2 Mo at 2.70 Å [cuboctahedron]"}, "shortest_distances_of_other_pairs_Å": {"Mo–Mo": 3.73}, "lowest_mixture_of_other_formulas": [{"formula": "MoPt2", "space_group": "Immm", "share_of_atoms": 0.5, "formation_energy_eV_per_atom": -0.387, "structure_is_from": "the Materials Project"}, {"formula": "Ni3Pt", "space_group": "Pm-3m", "share_of_atoms": 0.333, "formation_energy_eV_per_atom": -0.09, "structure_is_from": "the Materials Project"}, {"formula": "Ni", "share_of_atoms": 0.167}], "energy_above_that_mixture_meV_per_atom": 75}, "notes_on_the_results": {"notes": ["The magnetic order is undecided, since the lowest states are too close to rank with confidence. DFT often gives a metal weak moments that the real one lacks, so this one's may not be real."]}, "run_times": {"relaxation_and_ground_state": ["The learned potential PET-OMat, first guess at the structure, which DFT may not use (12 atoms): 7 s on 4 vCPUs (AMD EPYC).", "r²SCAN single point, 6 runs (12 atoms): from 23 s (240 k-points, light settings) to 37 s (72 k-points, spin-polarised) on 4 vCPUs (Intel Xeon), summing to 2.8 min.", "r²SCAN single point, 25 runs: from 8 s (12 atoms, 240 k-points, spin-polarised, light settings) to 3.1 min (48 atoms, 72 k-points, spin-polarised, light settings) on 16 vCPUs, summing to 13 min.", "r²SCAN relaxation (12 atoms, 240 k-points, 5 steps): 17 s on 16 vCPUs (Intel Xeon).", "r²SCAN single point (24 atoms, 120 k-points, spin-polarised, light settings): 2.7 min on 16 vCPUs (AMD EPYC).", "r²SCAN single point with band energies (24 atoms, 320 k-points, bands at 217 k-points, spin-polarised): 2.1 min on 16 vCPUs (AMD EPYC).", "r²SCAN single point with density of states (24 atoms, 100 k-points, 800-point k-mesh for the density of states, spin-polarised): 1.8 min on 16 vCPUs (Intel Xeon).", "r²SCAN+SOC single point with density of states (24 atoms, 100 k-points, 800-point k-mesh for the density of states): 5.2 min on 16 vCPUs (AMD EPYC).", "Together these used 7.0 vCPU-hours."]}}